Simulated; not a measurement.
{"formula": "NiSi64", "space_group": "P-43m", "property": "second-order optical susceptibility", "method": {"name": "r²SCAN perturbation theory to third order, for the electrons at low frequency with the ions held", "program": "The DFT code, with our own scripts for the figures over directions", "known_error": "The error of these figures isn't known, since our tests against measurement counted no such run."}, "notes": ["The response has local fields but no excitons, and keeps r²SCAN's own gap, which is about 0.6 eV on its k-mesh, though a mesh can miss the band edges.", "But for a few atoms, the crystal's cell is nearly 32 copies of a smaller one. The smaller cell's bands and phonon branches are folded into this one's zone, so a gap may be direct, or a state or mode lie at Γ, only by that folding.", "A direction in square brackets is a lattice vector's.", "The remaining notes are on the crystal's structure and ground state.", "In an intermetallic compound, boride, carbide or silicide of a transition metal, the gap in r²SCAN can be too wide as well as too narrow."], "caution": "Some of these results are doubtful; see the notes after them.", "values": {"powder_d_pm_per_V": null, "largest_d_with_pump_and_harmonic_polarised_alike_pm_per_V": null}, "structure": {"cell": {"a": 10.888}, "sites": [["Ni", "1a", 0, 0, 0], ["Si", "4e", 0.1268, 0.1268, 0.1268], ["Si", "4e", 0.2513, 0.2513, 0.2513], ["Si", "4e", 0.625, 0.625, 0.625], ["Si", "4e", 0.7499, 0.7499, 0.7499], ["Si", "6f", 0.2493, 0, 0], ["Si", "6g", 0.2501, 0.5, 0.5], ["Si", "12h", 0.2496, 0.5, 0], ["Si", "12i", 0.125, 0.125, 0.6256], ["Si", "12i", 0.3753, 0.3753, 0.1247]], "relaxed_in": "r²SCAN", "starting_structure": "a calculated one from the Open Quantum Materials Database"}, "ground_state": {"method": "r²SCAN", "program": "dft", "energy_above_hull_meV_per_atom": 30, "magnetic_order": "none"}, "notes_on_the_results": {"notes": ["This run failed a check, so its figures are only in these notes, as calculated, and aren't given as values. In r²SCAN the least direct gap is only 0.56 eV, under our limit of 0.7 eV, below which a response of third order depends strongly on the gap, and may not be converged.", "d = χ⁽²⁾/2 in pm/V, with x, y and z along a, b and c: d₁₄ = −2.37, and symmetry gives the rest.", "Kurtz and Perry's root mean square over orientations, as for a powder, is 2.00 pm/V. With the pump and its harmonic polarised alike, d reaches 2.73 pm/V, along [111].", "The electrons' refractive index at low frequency is 3.531. Miller's ratio, the powder's d over the cube of the mean susceptibility of 11.5, is 0.001 pm/V. The run bounds its own numerical error at 0.02 pm/V in an entry of d.", "A vibration at Γ is imaginary, at 39i cm⁻¹, so in r²SCAN the crystal would distort, unless zero-point motion or heat holds it. The values are for the structure as it stands."]}, "run_times": {"this_property": ["r²SCAN DFPT Raman tensors and χ⁽²⁾ with their ground state (65 atoms, 3×3×3 k-mesh, 5×5×5 k-mesh for the density and further k-points of its own for the field's response): 28 min on 16 vCPUs (AMD EPYC)."]}}